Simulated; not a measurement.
{"formula": "Rb3HSe2O8", "space_group": "C2/c", "property": "phonon spectrum", "method": {"name": "harmonic phonons by finite displacements in r²SCAN", "program": "Our DFT code for the forces and phonopy 4.13 for the interpolation, with our own scripts for the force constants and sums", "known_error": "In our tests of r²SCAN, 11 of 136 crystals with a measured structure had an imaginary mode, and in 7 crystals whose lowest mode was at 20i to 73i cm⁻¹, VASP's lay within 9 cm⁻¹ of it."}, "notes": ["The force constants are from frozen waves at 6 distinct wavevectors, on a superlattice that is at least 12 Å across.", "The LO–TO splitting is from Born charges and ε∞ found by perturbation theory in our DFT code with r²SCAN.", "The optical frequencies at Γ are without the shift of the longitudinal modes.", "The zone's boundary is listed only where a wave doubles the cell.", "The dispersion's lines are in the reciprocal axes of the conventional cell, and run from Γ up to the wave that doubles the primitive cell. A point with * is interpolated, which is least sure for the lowest branches, and can make a real mode imaginary. At ζ = 0 the longitudinal modes have their shift for that direction.", "A negative frequency is an imaginary one.", "Wavevectors q are in the reciprocal axes of the conventional cell.", "The remaining notes are on the crystal's structure and ground state.", "The gap in r²SCAN is typically 20 to 30% too narrow, by our tests."], "caution": "Some of these results are doubtful; see the notes after them.", "values": {"has_imaginary_modes": true, "most_imaginary_frequency_cm-1": -606, "most_imaginary_at": "Γ", "highest_frequency_cm-1": 1578, "optical_frequencies_at_gamma_cm-1": [-606, -567, 51, 52, 54, 57, 58, 60, 62, 69, 70, 72, 74, 75, 76, 76, 77, 83, 84, 88, 92, 96, 97, 97, 101, 102, 102, 105, 106, 107, 109, 111, 116, 125, 128, 129, 129, 130, 131, 235, 236, 321, 323, 323, 326, 327, 336, 363, 366, 390, 391, 391, 399, 400, 404, 416, 423, 435, 457, 607, 610, 794, 795, 801, 805, 867, 870, 890, 895, 898, 904, 905, 905, 907, 929, 940, 966, 1186, 1194, 1575, 1575], "highest_longitudinal_frequency_at_gamma_cm-1": 1578, "frequencies_at_zone_boundary_cm-1": {"q = (0, 0, 1/2)": [-572, -572, 29, 29, 33, 33, 53, 53, 56, 56, 59, 59, 68, 68, 72, 72, 76, 76, 80, 80, 84, 84, 89, 89, 95, 95, 98, 98, 101, 101, 108, 108, 113, 113, 120, 120, 127, 127, 130, 130, 136, 136, 236, 236, 322, 322, 324, 324, 331, 331, 364, 364, 391, 391, 399, 399, 405, 405, 419, 419, 452, 452, 609, 609, 795, 795, 804, 804, 868, 868, 895, 895, 903, 903, 906, 906, 930, 930, 960, 960, 1192, 1192, 1575, 1575], "q = (1/2, 1/2, 0)": [-559, -386, 32, 44, 49, 54, 55, 56, 60, 63, 65, 66, 68, 70, 72, 73, 75, 76, 79, 79, 83, 88, 89, 93, 96, 99, 100, 102, 102, 104, 104, 105, 109, 110, 116, 125, 127, 128, 133, 135, 137, 141, 238, 248, 316, 322, 324, 327, 330, 334, 367, 373, 390, 394, 395, 399, 401, 404, 405, 418, 451, 487, 604, 608, 794, 797, 804, 810, 865, 869, 891, 892, 903, 904, 914, 915, 927, 934, 957, 1003, 1186, 1193, 1576, 1577], "q = (1/2, 1/2, 1/2)": [-540, -402, 36, 46, 47, 48, 52, 52, 56, 58, 64, 66, 67, 70, 74, 75, 76, 78, 79, 81, 88, 90, 92, 92, 96, 98, 99, 100, 103, 106, 106, 108, 108, 109, 114, 122, 127, 129, 132, 135, 136, 141, 240, 246, 316, 323, 325, 326, 329, 334, 368, 372, 391, 392, 393, 400, 401, 404, 407, 418, 465, 470, 606, 608, 793, 797, 807, 808, 866, 868, 892, 893, 899, 900, 911, 920, 926, 936, 977, 978, 1190, 1190, 1576, 1576], "q = (1, 0, 0)": [-468, -351, 29, 33, 42, 44, 44, 53, 53, 60, 65, 66, 67, 71, 74, 76, 78, 78, 80, 80, 88, 89, 92, 92, 94, 95, 97, 99, 100, 102, 105, 107, 108, 112, 117, 118, 125, 128, 128, 134, 134, 189, 242, 243, 316, 319, 328, 329, 332, 334, 370, 370, 390, 390, 390, 394, 400, 405, 408, 412, 441, 458, 606, 610, 792, 795, 800, 805, 866, 871, 889, 896, 898, 903, 906, 910, 914, 924, 940, 961, 1186, 1193, 1576, 1578], "q = (1, 0, 1/2)": [-414, -414, 29, 29, 42, 42, 48, 48, 59, 59, 68, 68, 70, 70, 74, 74, 76, 76, 85, 85, 87, 87, 90, 90, 96, 96, 99, 99, 102, 102, 102, 102, 110, 110, 118, 118, 130, 130, 134, 134, 148, 148, 243, 243, 317, 317, 326, 326, 335, 335, 370, 370, 390, 390, 391, 391, 401, 401, 412, 412, 454, 454, 608, 608, 793, 793, 803, 803, 868, 868, 896, 896, 906, 906, 908, 908, 916, 916, 950, 950, 1190, 1190, 1576, 1576]}, "dispersion_cm-1": {"(ζ, 0, 0)": {"ζ = 0": [-567, -350, 0, 0, 0, 52, 53, 54, 57, 58, 60, 62, 69, 70, 72, 74, 75, 76, 77, 83, 84, 84, 88, 93, 97, 97, 97, 101, 102, 103, 105, 106, 107, 111, 116, 125, 127, 128, 129, 130, 131, 199, 235, 236, 321, 323, 326, 327, 336, 337, 363, 366, 391, 391, 394, 399, 400, 404, 416, 423, 436, 457, 607, 610, 794, 795, 801, 805, 867, 870, 890, 895, 898, 904, 905, 907, 908, 929, 940, 966, 1186, 1194, 1575, 1578], "ζ = 1/2*": [-520, -351, 19, 20, 33, 44, 50, 55, 56, 61, 61, 65, 66, 67, 74, 76, 77, 80, 80, 82, 83, 86, 90, 93, 94, 95, 96, 98, 99, 102, 104, 106, 112, 114, 114, 122, 126, 127, 129, 132, 134, 194, 238, 240, 318, 320, 327, 330, 332, 335, 366, 368, 390, 390, 394, 397, 400, 406, 411, 417, 439, 458, 607, 610, 793, 795, 801, 805, 866, 871, 889, 895, 898, 904, 905, 909, 910, 927, 940, 963, 1186, 1193, 1575, 1578], "ζ = 1": [-468, -351, 29, 33, 42, 44, 44, 53, 53, 60, 65, 66, 67, 71, 74, 76, 78, 78, 80, 80, 88, 89, 92, 92, 94, 95, 97, 99, 100, 102, 105, 107, 108, 112, 117, 118, 125, 128, 128, 134, 134, 189, 242, 243, 316, 319, 328, 329, 332, 334, 370, 370, 390, 390, 390, 394, 400, 405, 408, 412, 441, 458, 606, 610, 792, 795, 800, 805, 866, 871, 889, 896, 898, 903, 906, 910, 914, 924, 940, 961, 1186, 1193, 1576, 1578]}, "(0, ζ, 0)": {"ζ = 0": [-606, -362, 0, 0, 0, 51, 52, 54, 58, 60, 62, 67, 69, 70, 72, 75, 75, 76, 76, 77, 83, 84, 89, 93, 96, 97, 97, 102, 102, 105, 106, 107, 109, 111, 116, 116, 125, 129, 129, 129, 131, 160, 235, 236, 321, 323, 323, 327, 327, 336, 363, 366, 390, 391, 399, 400, 401, 412, 416, 423, 435, 507, 607, 610, 794, 795, 801, 811, 867, 870, 890, 895, 898, 905, 905, 907, 929, 932, 940, 1025, 1186, 1195, 1575, 1575], "ζ = 1/2*": [-531, -421, 37, 40, 53, 53, 56, 57, 60, 61, 63, 66, 68, 69, 70, 73, 75, 77, 79, 82, 86, 86, 91, 92, 97, 98, 98, 99, 103, 103, 106, 108, 109, 109, 113, 125, 127, 130, 132, 133, 134, 136, 239, 247, 318, 320, 323, 328, 331, 333, 368, 372, 390, 394, 396, 399, 401, 406, 410, 414, 451, 486, 605, 608, 795, 795, 804, 810, 865, 869, 891, 892, 904, 904, 911, 920, 924, 934, 957, 1003, 1186, 1193, 1576, 1576], "ζ = 1": [-468, -351, 29, 33, 42, 44, 44, 53, 53, 60, 65, 66, 67, 71, 74, 76, 78, 78, 80, 80, 88, 89, 92, 92, 94, 95, 97, 99, 100, 102, 105, 107, 108, 112, 117, 118, 125, 128, 128, 134, 134, 189, 242, 243, 316, 319, 328, 329, 332, 334, 370, 370, 390, 390, 390, 394, 400, 405, 408, 412, 441, 458, 606, 610, 792, 795, 800, 805, 866, 871, 889, 896, 898, 903, 906, 910, 914, 924, 940, 961, 1186, 1193, 1576, 1578]}, "(0, 0, ζ)": {"ζ = 0": [-579, -567, 0, 0, 0, 51, 52, 54, 57, 58, 60, 62, 69, 70, 72, 74, 75, 76, 77, 77, 83, 84, 88, 93, 97, 97, 100, 101, 102, 104, 105, 107, 109, 111, 116, 122, 127, 128, 129, 130, 131, 143, 235, 236, 321, 323, 323, 326, 327, 336, 363, 366, 391, 391, 399, 400, 404, 406, 416, 423, 447, 457, 607, 610, 794, 795, 803, 805, 867, 870, 890, 898, 903, 904, 905, 907, 929, 930, 956, 966, 1190, 1194, 1575, 1575], "ζ = 1/4*": [-577, -568, 16, 16, 27, 44, 44, 55, 56, 60, 61, 64, 70, 70, 70, 73, 77, 78, 78, 78, 81, 83, 85, 93, 94, 98, 99, 99, 100, 104, 105, 108, 111, 115, 116, 122, 127, 128, 129, 130, 132, 141, 235, 236, 321, 322, 323, 325, 328, 334, 363, 365, 391, 391, 399, 400, 405, 406, 417, 421, 448, 456, 608, 610, 795, 795, 803, 804, 867, 870, 891, 897, 903, 904, 906, 907, 930, 930, 957, 964, 1191, 1193, 1575, 1575], "ζ = 1/2": [-572, -572, 29, 29, 33, 33, 53, 53, 56, 56, 59, 59, 68, 68, 72, 72, 76, 76, 80, 80, 84, 84, 89, 89, 95, 95, 98, 98, 101, 101, 108, 108, 113, 113, 120, 120, 127, 127, 130, 130, 136, 136, 236, 236, 322, 322, 324, 324, 331, 331, 364, 364, 391, 391, 399, 399, 405, 405, 419, 419, 452, 452, 609, 609, 795, 795, 804, 804, 868, 868, 895, 895, 903, 903, 906, 906, 930, 930, 960, 960, 1192, 1192, 1575, 1575]}}, "density_of_states": {"bin_width_cm-1": 100, "percent_of_modes": [30, 17, 2, 14, 7, 0, 2, 2, 8, 9, 0, 2, 0, 0, 0, 2], "percent_imaginary": 2.4}, "mean_frequency_cm-1": null, "zero_point_energy_meV_per_atom": null, "vibrational_entropy_J_per_K_mol_atoms": null, "isochoric_heat_capacity_J_per_K_mol_atoms": null}, "structure": {"cell": {"a": 15.453, "b": 6.104, "c": 10.458, "beta": 102.92}, "sites": [["Rb", "4e", 0, 0.2437, 0.25], ["Rb", "8f", 0.1931, 0.269, 0.6521], ["H", "4a", 0, 0, 0], ["Se", "8f", 0.1168, 0.2232, 0.9637], ["O", "8f", 0.0059, 0.1706, 0.9429], ["O", "8f", 0.1275, 0.4519, 0.8883], ["O", "8f", 0.1555, 0.2396, 0.1225], ["O", "8f", 0.1578, 0.0129, 0.9004]], "relaxed_in": "r²SCAN", "starting_structure": "a calculated one from the Materials Project"}, "ground_state": {"method": "r²SCAN", "program": "our DFT code", "energy_above_hull_meV_per_atom": 0, "magnetic_order": "none"}, "notes_on_the_results": {"notes": ["There are imaginary modes at 6 of the 6 wavevectors that were calculated. The lowest calculated mode is 606i cm⁻¹ at Γ. It has 70% of its kinetic energy on H, 17% on O and 13% on Se. H moves furthest. So the crystal would distort at 0 K, unless zero-point motion prevents it. Heat can make such a structure stable, which harmonic phonons can't show.", "The sums over the modes don't count as values, since they need every mode to be real. With every imaginary mode, which is 2.4% of all, taken as a real one of the same size, the sums over the zone give a mean frequency of 389 cm⁻¹, a zero-point energy of 72.3 meV per atom, and at 298 K an entropy of 27.1 and a heat capacity of 18.3 J/(K·mol of atoms). The lowest gap in the spectrum runs from 221 to 235 cm⁻¹."]}, "run_times": {"this_property": ["Our DFT code, r²SCAN single point (28 atoms, 32 k-points): 28 s on 4 vCPUs (Intel Xeon).", "Our DFT code, r²SCAN single point, 198 runs: from 10 s (28 atoms, 32 k-points) to 30 s (56 atoms, 16 k-points) on 16 vCPUs, summing to 67 min.", "Our DFT code, r²SCAN DFPT permittivity and Born charges with their ground state (28 atoms, 24 k-points, further k-points of its own for the field's response): 27 s on 16 vCPUs (AMD EPYC).", "phonopy, phonon spectrum and thermal properties from given force constants (28 atoms): 9 s on 4 vCPUs (AMD EPYC).", "phonopy, phonon density of states from given force constants (28 atoms): 4 s on 4 vCPUs (AMD EPYC).", "phonopy, phonon dispersion from given force constants (28 atoms): 1 s on 4 vCPUs (AMD EPYC).", "Together these used 18 vCPU-hours."]}}